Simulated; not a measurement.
{"formula": "BiInS2", "space_group": "R-3m", "property": "relaxed structure and formation energy", "method": {"name": "r²SCAN+rVV10", "program": "dft"}, "notes": ["A learned potential took the relaxation's first steps, and DFT finished it. No distortion of lower symmetry was looked for, except any that an order of spins or orbitals brings, so the crystal may be unstable against one.", "The values with spin–orbit coupling rest on a further run, with no atom moved. All the others leave it out. In our tests on four compounds of Pb, formation energies lay 0.12 eV per atom below measured enthalpies on average without the coupling, and 0.03 below with it.", "The hull is built from a list of measured and predicted phases of these elements, in the same method. Most of those were relaxed by a learned potential and then loosely by DFT, which in a few left the potential's cell as it was.", "Without spin–orbit coupling, which lowers free atoms of Tl, Pb, Bi and Po, the cohesive energy is too high.", "The formation energy is relative to rhombohedral Bi, fcc In and orthorhombic S₈.", "Its two gaps alone don't show whether spin–orbit coupling has inverted the bands."], "caution": "Some of these results are doubtful; see the notes after them.", "values": {"formation_energy_eV_per_atom": -0.416, "energy_above_hull_meV_per_atom": 166, "cohesive_energy_eV_per_atom": 3.25, "band_gap_eV": 0.0, "states_at_fermi_level_per_eV_per_atom": 0.011, "unenhanced_sommerfeld_coefficient_mJ_per_K2_per_mol_of_atoms": 0.03, "density_g_per_cm3": 6.3, "volume_Å3_per_atom": 25.58, "magnetic_order": "none", "formation_energy_with_spin_orbit_eV_per_atom": -0.355, "band_gap_with_spin_orbit_eV": 0.19, "dimensions_of_bonding": 3, "is_polar": false, "nearest_neighbours_Å": {"Bi–S": 2.86, "In–S": 3.05}, "neighbours": {"Bi": "6 S at 2.86 Å [BiS₆ octahedron]", "In": "6 S at 3.05 Å [InS₆ octahedron, angles 85 to 95°]", "S": "3 Bi at 2.86 Å and 3 In at 3.05 Å"}, "lowest_mixture_of_other_formulas": [{"formula": "Bi3In4S10", "space_group": "P1", "share_of_atoms": 0.531, "formation_energy_eV_per_atom": -0.64, "structure_is_from": "the Materials Project"}, {"formula": "In2S3", "space_group": "I4_1/amd", "share_of_atoms": 0.312, "formation_energy_eV_per_atom": -0.772, "structure_is_from": "the Materials Project"}, {"formula": "Bi", "share_of_atoms": 0.156}], "energy_above_that_mixture_meV_per_atom": 166}, "structure": {"cell": {"a": 4.097, "c": 21.12}, "sites": [["Bi", "3a", 0, 0, 0], ["In", "3b", 0, 0, 0.5], ["S", "6c", 0, 0, 0.2576]], "relaxed_in": "r²SCAN+rVV10", "before_relaxation": {"source": "a calculated one from the Alexandria database", "space_group": "R-3m", "cell": {"a": 4.143, "c": 21.46}, "sites": [["Bi", "3a", 0, 0, 0], ["In", "3b", 0, 0, 0.5], ["S", "6c", 0, 0, 0.2589]]}}, "notes_on_the_results": {"notes": ["The states at the Fermi level are averaged over about 0.1 eV. The mesh of k-points doesn't resolve so few, so they and the Sommerfeld coefficient are only rough.", "Through its 6 S, Bi shares edges with 6 Bi and 6 In, and corners with 6 In. Through its 6 S, In shares edges with 6 Bi and 6 In, and corners with 6 Bi.", "Another structure of this formula, one from Alexandria in space group P2_1/m, lies 136 meV per atom below the crystal. That structure has a formation energy of −0.552 eV per atom and 26.4 Å³ per atom, and is listed with 8 atoms in its primitive cell. On its own mesh of k-points, that structure's gap is zero in r²SCAN+rVV10.", "The relaxed crystal is itself among the listed phases, one built by analogy with a form of TlBiS₂.", "No moments survive from a start with parallel spins.", "It has no gap, as the valence and conduction bands overlap, by at least 0.08 eV.", "Its bands, in r²SCAN+rVV10, touch or overlap only slightly, and that functional can close a real gap."], "on_the_method": {"known_error": "On compounds with a large volume per atom in our tests, it missed measured formation enthalpies by 0.06 eV per atom and volumes by 1.7% on average. Its competing phases and elements may have used any of our builds. Put on one zero, their energies agreed within 0.13 meV per atom in nine of ten, but about one magnetic run in fifty ended in another state."}}, "run_times": {"relaxation_and_ground_state": ["The learned potential PET-MAD, first guess at the structure, which DFT may not use (4 atoms): 9 s on 4 vCPUs (AMD EPYC).", "r²SCAN+rVV10 single point, 3 runs (4 atoms, 108 k-points): from 5 s (light settings) to 6 s (spin-polarised, light settings) on 4 vCPUs (AMD EPYC), summing to 17 s.", "r²SCAN+rVV10 relaxation, 2 runs (4 atoms): 11 s (400 k-points, 4 steps) and 14 s (392 k-points, 6 steps) on 4 vCPUs (AMD EPYC).", "r²SCAN+rVV10 single point with band energies, 4 runs (4 atoms, 256 k-points): from 5 s (bands at 30 k-points) to 9 s (bands at 150 k-points) on 4 vCPUs (AMD EPYC), summing to 28 s.", "r²SCAN+rVV10 single point with band energies (4 atoms, 256 k-points, bands at 740 k-points): 8 s on 16 vCPUs (AMD EPYC).", "r²SCAN+rVV10 single point with density of states (4 atoms, 1,372 k-points): 14 s on 4 vCPUs (AMD EPYC).", "r²SCAN+rVV10+SOC single point with density of states (4 atoms, 1,372 k-points): 10 s on 16 vCPUs (AMD EPYC).", "r²SCAN+rVV10+SOC single point with band energies, 2 runs (4 atoms, 1,372 k-points): 11 s (bands at 10 k-points) and 11 s (with a search for the band edges over many further k-points) on 16 vCPUs (AMD EPYC).", "Together these used 17 vCPU-minutes."]}}